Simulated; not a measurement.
{"formula": "Si2CN4", "space_group": "Aea2", "property": "a dopant's or impurity's charge states, levels and formation energy", "of": {"defect": "B on Si's site"}, "series": ["Guests on Si's site in Si2CN4 (Aea2)", "B on Si's site in different crystals"], "results": {"r²SCAN": {"method": {"name": "r²SCAN supercell at one k-point, searched from several starting structures in PBEsol, corrected for its size, and set against HSE06's band edges, with the energies of the states that are stable or nearly so from a larger supercell of 168 atoms", "program": "VASP 6.6.1 for the supercells and the alignment of the band edges, and our DFT code for the host's permittivities, gap in HSE06 and competing phases, with our own scripts for the search, the relaxations and the size correction", "known_error": "As it's run here, 23 levels of single acceptors were 0.20 eV from measured ones on average, or 48% of their mean depth, and mostly too deep. It gave no value for 1 more, which may be the harder ones. The tests of the method as it's run here weren't blind: the calculation, and our rules for which values count, were refined after results on those cases had been seen, though nothing was fitted to them. With earlier builds and no larger supercell, a blind test missed our pass mark on 15 acceptors, whose depths were 0.20 eV from measured ones on average (75% of the mean depth), and mostly too large. Localised holes have come out as much as 0.8 eV too deep, which for Zn in Ga₂O₃ was 108% of the measured depth. Formation energies were checked only for 8 interstitial 3d metals in Si, and were 0.43 eV (16%) from measured ones on average, and mostly too low.", "formation_energies": "They are VASP's, all raised by 0.04 eV, which is our DFT code's difference from it on single points at a charge of −1, each with its own elements. That is because VASP's PAW files here are lighter."}, "values": {"host_band_gap_in_HSE06_eV": 5.77, "stable_charges": [0, -1], "further_charges_may_be_stable": true, "transition_levels": [{"charges": "0/-1", "rests_on": "the carrier's orbital in the distorted cell without it, which avoids self-interaction", "above_valence_band_eV": 1.92, "below_conduction_band_eV": 3.86, "kind": "hole localised at the defect"}], "formation_energy_with_fermi_level_at_valence_band_top_eV": {"0": 2.2, "-1": 4.12}, "formation_energy_with_fermi_level_in_mid_gap_eV": 1.23, "growth_for_these_energies": {"chemical_potentials_from_elements_at_0_K_eV": {"B": -2.75, "Si": -2.98}, "in_equilibrium_with": ["the phases into which the crystal would decompose, in its place", "solid Si₃N₄ from the Materials Project", "solid BN from the Materials Project"]}, "unpaired_electrons": {"0": 1, "-1": 0}, "capture_of_a_carrier": {"charge_before": 0, "captures": "electron", "zero_phonon_line_eV": 3.86, "relaxation_energy_eV": 1.45, "mean_phonon_energy_meV": 78, "huang_rhys_factor": null, "classical_barrier_to_nonradiative_capture_eV": 1.0, "emission_peak_if_radiative_eV": 2.41, "emission_width_at_300_K_eV": 0.83}}, "bader_charges": {"method": "Bader's partition of r²SCAN's density in our DFT code, on VASP's structures and spins, in units of e. They are usually much smaller than formal charges.", "by_the_cell's_charge": {"−1": {"guest": 2.32, "atom_that_it_replaces": 3.25, "nearest_neighbours": [{"element": "N", "count": 4, "mean_charge": -2.17, "in_the_perfect_crystal": -2.26}]}}}, "second_code": {"method": "Our DFT code repeated the stable states in r²SCAN as single points on VASP's structures and spins, with its own PAW files and its own energies of the elements. It then searched each for a lower electronic state, with the spin free and the atoms held. The structures, the band edges, any change in a larger supercell and any hydrogen-like estimate are taken from the first calculation, so those aren't checked. For a localised carrier only the closed shell at its structure was repeated, since its energy is taken from that.", "levels_above_valence_band": {"(0/−1)": {"VASP_eV": 1.92, "dft_eV": 1.93, "difference_as_percent_of_the_gap": 0.3}}, "formation_energy_from_the_elements_in_mid_gap": {"VASP_eV": 1.42, "dft_eV": 1.46, "difference_as_percent": 3.0}, "search_by_charge": {"−1": "It found no state more than 0.05 eV lower."}}}, "HSE06": {"method": {"name": "HSE06 supercell at one k-point, with the atoms relaxed from where r²SCAN left them after a search in PBEsol, and from its own state with a further hole, and corrected for its size, with r²SCAN's changes of energy in a larger supercell of 168 atoms", "program": "Our DFT code, after the semilocal runs in VASP 6.6.1, with our own scripts for the search, the relaxations and the size correction", "known_error": "As it's run here, 22 levels of single acceptors were 0.12 eV from measured ones on average, or 29% of their mean depth. It gave no value for 2 more, which may be the harder ones. The tests of the method as it's run here weren't blind: the calculation, and our rules for which values count, were refined after results on those cases had been seen, though nothing was fitted to them. It usually binds a localised hole less deeply than the study in r²SCAN does."}, "values": {"host_band_gap_eV": 5.78, "stable_charges": [0, -1], "further_charges_may_be_stable": true, "transition_levels": [{"charges": "0/-1", "above_valence_band_eV": 1.11, "below_conduction_band_eV": 4.68}], "capture_of_a_carrier": {"charge_before": 0, "captures": "electron", "zero_phonon_line_eV": 4.68, "relaxation_energy_eV": 1.43, "mean_phonon_energy_meV": 81, "huang_rhys_factor": null, "classical_barrier_to_nonradiative_capture_eV": 1.83, "emission_peak_if_radiative_eV": 3.24, "emission_width_at_300_K_eV": 0.84}}}, "DD-RSH-CAM": {"method": {"name": "DD-RSH-CAM supercell at one k-point, with the atoms relaxed from where r²SCAN left them after a search in PBEsol, and corrected for its size, with r²SCAN's changes of energy in a larger supercell of 168 atoms", "program": "Our DFT code, after the semilocal runs in VASP 6.6.1, with our own scripts for the search, the relaxations and the size correction", "known_error": "As it's run here, 20 levels of single acceptors were 0.53 eV from measured ones on average, or 122% of their mean depth, and mostly too deep. We count that as a miss. It gave no value for 4 more, which may be the harder ones. The tests of the method as it's run here weren't blind: the calculation, and our rules for which values count, were refined after results on those cases had been seen, though nothing was fitted to them. Localised holes have come out over 1 eV too deep, which for Li in MgO is over 150% of the measured depth."}, "values": {"host_band_gap_eV": 7.46, "stable_charges": [1, 0, -1], "further_charges_may_be_stable": true, "transition_levels": [{"charges": "+1/0", "above_valence_band_eV": 0.55, "below_conduction_band_eV": 6.91}, {"charges": "0/-1", "above_valence_band_eV": 2.42, "below_conduction_band_eV": 5.04}], "capture_of_a_carrier": {"charge_before": 0, "captures": "electron", "zero_phonon_line_eV": 5.04, "relaxation_energy_eV": 1.26, "mean_phonon_energy_meV": 96, "huang_rhys_factor": null, "classical_barrier_to_nonradiative_capture_eV": 2.83, "emission_peak_if_radiative_eV": 3.78, "emission_width_at_300_K_eV": 0.84}}}}, "agreement": "The functionals r²SCAN, HSE06 and DD-RSH-CAM agree that this defect can turn negative (an acceptor level), but not on whether it can also turn positive (a donor level): in r²SCAN and HSE06 it is stable at a charge of 0 and −1; in DD-RSH-CAM at +1, 0 and −1. A level counts here however deep it is, and needn't dope the crystal. Further charges may be stable in each. The one level that can be compared is (0/−1): r²SCAN, HSE06 and DD-RSH-CAM put it 33%, 19% and 32% of the way up their gaps, and differ by 14% of the gap. These results aren't independent: the hybrids start from r²SCAN's structures and spins, from each other's, or from their own with a further hole, and try no other charge, and r²SCAN takes HSE06's band edges.", "formation_energy_from_the_elements_in_mid_gap": {"about": "The guest comes from its element at 0 K, and any atom that it replaces returns to its own, so no compound limits their chemical potentials. The Fermi level is in the middle of HSE06's gap, and each method has its own lowest charge there. The elements have r²SCAN's structures and magnetic orders in each method, but for weak moments and moves worth under 0.05 eV, and any change that r²SCAN found in a larger supercell is added in each, unless the notes on HSE06 say otherwise. Unless it's noted otherwise, the r²SCAN and rev-vdW-DF2 values are VASP's, shifted by our DFT code's difference from it on single points in r²SCAN. The HSE06 value comes from the same code and supercells as its levels, with no dispersion forces. The rev-vdW-DF2 value comes from single points in VASP on r²SCAN's structures and spins, at each charge within 0.5 eV of the lowest in r²SCAN. HSE06's and rev-vdW-DF2's formation energies haven't been checked against measurements.", "r²SCAN": {"program": "VASP, shifted towards our DFT code", "charge": -1, "energy_eV": 1.46}, "HSE06": {"program": "our DFT code", "charge": -1, "energy_eV": 1.37, "by_charge_with_fermi_level_at_valence_band_top_eV": {"0": 3.15, "−1": 4.26}}, "rev-vdW-DF2": {"program": "VASP, shifted towards our DFT code", "charge": -1, "energy_eV": 0.98}, "agreement": {"on_the_sign": "they agree", "spread_eV": 0.48, "spread_as_percent_of_the_mean_size": 38}}, "explaining_quantities": {"about": "These are for the first supercell, and the charges that came out stable, except those whose energy is only an estimate. Each functional relaxes from the last one's structure, and stops once it's predicted to gain under 8 meV more (16 in r²SCAN, after its first step), so distances may be a few hundredths of an Å off its own minimum, or still the last one's. One k-point can split bonds that should be equal, by as much as 6% for a soft centre in a narrow gap, and so a splitting of that size doesn't show a real distortion. A guest's move off its site may be false too. Orbitals are Kohn–Sham ones at the supercell's one k-point, which misses the band edges, and count from that functional's own valence-band top with no correction for the cell's charge, so they aren't transition levels. The nearest atoms needn't all be bonded.", "host_band_edges_on_r²SCAN's_structure_with_the_mean_potentials_aligned": {"r²SCAN": {"valence_band_top_eV": 0.0, "conduction_band_bottom_eV": 4.94}, "HSE06": {"valence_band_top_eV": -0.61, "conduction_band_bottom_eV": 5.17}}, "host_static_permittivity_in_r²SCAN_principal_values": [5.0, 5.1, 8.9], "r²SCAN": {"moments_and_shares": "within VASP's atomic spheres", "nearest_atoms_of_the_replaced_atom_Å": {"N": [1.69, 1.72, 1.73, 1.73]}, "by_charge": {"0": {"nearest_atoms_Å": {"N": [1.48, 1.48, 1.49, 2.49]}, "guest_off_its_site_Å": 0.7, "largest_move_of_a_host_atom_Å": 0.32, "percent_of_the_trapped_carrier_on_the_guest": 0}, "-1": {"nearest_atoms_Å": {"N": [1.55, 1.59, 1.6, 1.61]}, "guest_off_its_site_Å": 0.06, "largest_move_of_a_host_atom_Å": 0.22, "the_cell's_moment_μB": 0, "highest_filled_orbital": {"eV": 0.42, "percent_on_the_guest": 0}, "lowest_empty_orbital": {"eV": 5.12, "percent_on_the_guest": 0}}}}, "HSE06": {"moments_and_shares": "Hirshfeld's and Voronoi's, in our DFT code", "nearest_atoms_of_the_replaced_atom_Å": {"N": [1.69, 1.72, 1.73, 1.73]}, "by_charge": {"0": {"nearest_atoms_Å": {"N": [1.47, 1.48, 1.48, 2.48]}, "guest_off_its_site_Å": 0.68, "largest_move_of_a_host_atom_Å": 0.31, "the_cell's_moment_μB": 1, "moment_on_the_guest_μB": 0.0, "highest_filled_orbital": {"eV": 0.04, "percent_on_the_guest": 0}, "lowest_empty_orbital": {"eV": 1.86, "percent_on_the_guest": 0}}, "-1": {"nearest_atoms_Å": {"N": [1.56, 1.59, 1.6, 1.6]}, "guest_off_its_site_Å": 0.06, "largest_move_of_a_host_atom_Å": 0.21, "the_cell's_moment_μB": 0, "highest_filled_orbital": {"eV": 0.38, "percent_on_the_guest": 1}, "lowest_empty_orbital": {"eV": 5.98, "percent_on_the_guest": 0}}}}, "DD-RSH-CAM": {"moments_and_shares": "Hirshfeld's and Voronoi's, in our DFT code", "nearest_atoms_of_the_replaced_atom_Å": {"N": [1.69, 1.72, 1.73, 1.73]}, "by_charge": {"+1": {"nearest_atoms_Å": {"N": [1.5, 1.53, 1.63, 1.66]}, "guest_off_its_site_Å": 0.1, "largest_move_of_a_host_atom_Å": 0.25, "the_cell's_moment_μB": 2, "moment_on_the_guest_μB": 0.03, "highest_filled_orbital": {"eV": 0.0, "percent_on_the_guest": 1}, "lowest_empty_orbital": {"eV": 3.15, "percent_on_the_guest": 2}}, "0": {"nearest_atoms_Å": {"N": [1.47, 1.48, 1.48, 2.57]}, "guest_off_its_site_Å": 0.71, "largest_move_of_a_host_atom_Å": 0.33, "the_cell's_moment_μB": 1, "moment_on_the_guest_μB": 0.0, "highest_filled_orbital": {"eV": 0.03, "percent_on_the_guest": 0}, "lowest_empty_orbital": {"eV": 3.91, "percent_on_the_guest": 0}}, "-1": {"nearest_atoms_Å": {"N": [1.57, 1.59, 1.6, 1.61]}, "guest_off_its_site_Å": 0.06, "largest_move_of_a_host_atom_Å": 0.2, "the_cell's_moment_μB": 0, "highest_filled_orbital": {"eV": 0.38, "percent_on_the_guest": 1}, "lowest_empty_orbital": {"eV": 7.66, "percent_on_the_guest": 0}}}}}, "structure": {"host": {"relaxed_in": "r²SCAN", "relaxed_by": "our DFT code", "cell": {"a": 5.467, "b": 13.926, "c": 4.85}, "sites": [["Si", "8b", 0.097, 0.2023, 0], ["C", "4a", 0, 0, 0.0491], ["N", "8b", 0.0282, 0.0856, 0.0553], ["N", "8b", 0.1257, 0.228, 0.6543]], "starting_structure": "a calculated one from the Materials Project"}, "defect_in_r²SCAN": {"supercell_vectors_Å": [[10.935, 0.0, 0.0], [5.467, -6.963, -7.274], [5.467, 6.963, -7.274]], "the_16_nearest_atoms_from_the_guest_by_charge_Å": {"0": [["N", -1.24, 0.34, 0.73], ["N", 0.06, -0.07, -1.48], ["N", 1.29, -0.06, 0.74], ["N", -0.41, -2.43, 0.3], ["Si", -1.21, 0.71, -2.36], ["Si", 2.65, 0.72, 0.02], ["Si", -1.15, 0.65, 2.43], ["Si", 1.49, -0.62, -2.28], ["Si", 1.5, -0.62, 2.36], ["Si", -2.81, 0.61, 0.04], ["N", -2.71, 0.29, -1.64], ["N", 0.03, -0.34, 3.2], ["N", 2.79, 0.31, -1.64], ["N", -0.96, 2.37, -2.17], ["N", 2.48, 2.39, 0.24], ["N", 1.79, -2.27, -2.02]], "-1": [["N", -0.3, -1.51, 0.19], ["N", 0.14, 0.33, -1.55], ["N", 1.39, 0.33, 0.72], ["N", -1.17, 0.85, 0.71], ["C", -0.52, -2.69, 0.18], ["Si", 1.61, -0.04, -2.34], ["Si", -1.06, 1.25, -2.35], ["Si", 1.61, -0.06, 2.37], ["Si", -1.05, 1.24, 2.37], ["Si", 2.64, 1.27, 0.02], ["Si", -2.69, 1.23, 0.02], ["N", 0.14, 0.29, 3.2], ["N", -2.61, 0.92, -1.67], ["N", 2.05, -1.67, -2.15], ["N", 2.86, 0.94, -1.65], ["N", -0.74, 2.92, -2.17]]}}}, "notes": {"on all the methods": ["Charges from +1 to −1 were calculated, in a supercell of 84 atoms whose images lie 10.9 Å apart. There, at one mean-value k-point, away from Γ, VASP relaxed 30 defect structures with PBEsol, and then, with r²SCAN, the best at each charge that the defect held. A relaxation stops, often at its first step in the second functional, once it is predicted to gain under 4 meV more in the first or 8 meV in the second (16 after its first step), and that gain is counted. One that runs out of steps may have up to 50 meV left. The size correction (after Kumagai and Oba) uses a static permittivity of 5.0 to 8.9 by axis. Of the structures in PBEsol, 12 began from random distortions, at charges of +1, 0 and −1. Where PBEsol left other forms near the best there, the lowest few were relaxed in r²SCAN too. That stage found no clearly lower state that is counted.", "Only the nearest neighbours are listed, so longer bonds may be left out.", "Every value leaves out spin–orbit coupling, which in r²SCAN hardly changes the host's gap.", "The host was relaxed with its symmetry kept. On a coarser k-mesh that both codes took, VASP's gap with the supercell's PAW files differs from our DFT code's in HSE06 by +0.001 eV (+0.0%), and in DD-RSH-CAM by +0.026 eV (+0.4%).", "DD-RSH-CAM's share of exact exchange comes from the electronic permittivity in r²SCAN, and wasn't made self-consistent. Fitted to the screening in the random-phase approximation on r²SCAN's bands, its inverse range is 1.31 Å⁻¹.", "The search can still miss a lower structure. In 91 settled defects of a random sample, twelve further random starting structures at each charge that they held lowered the least energy at some Fermi level by over 0.1 eV in 11, in r²SCAN's first supercell. The median of those falls was 0.4 eV (17% of the gap), and the largest 1.9 eV. Counting unstable charges too, 27 of 424 states fell by over 0.1 eV. This record's values include no such further random structures.", "To scale any error here, 0.1 eV is 1.7% of this crystal's gap in HSE06. The tests and other runs of ours that the methods' notes cite mostly used earlier builds of the programs."], "on r²SCAN": ["Aligned by the mean electrostatic potential, HSE06's valence-band top lies 0.61 eV below r²SCAN's, and its conduction-band bottom 0.23 eV above r²SCAN's, whose gap is 4.94 eV with the supercell's settings. Unless it is said below, a deep level stays put while those edges move, so its depth changes by that edge's shift.", "With r²SCAN, VASP also relaxed the states that are stable or nearly so in a larger supercell, of 168 atoms whose images lie 13.9 Å apart, and corrected them likewise. That changed their energies by −0.01 eV at 0 with the hole trapped and +0.01 eV at −1. The results include those changes, while the structures and the relaxation that follows a capture are the first cell's. Any other charge takes the change of the nearest one that was repeated without a trapped carrier. Counting from the valence-band top, the first cell alone gave (0/−1) at 1.90 eV.", "At the level (0/−1) the hole is localised on and around one N (one with 1 B and 1 C neighbours). Its energy is taken from the orbital that it empties, in the distorted cell with that orbital filled, since r²SCAN would spread it out, and moves with the valence-band top from r²SCAN to HSE06. It isn't known whether the defect can turn positive, since no starting structure put a second hole into the first one's distortion.", "At a charge of −1, it has 4 N at 1.55 to 1.61 Å, where Si had 4 N at 1.69 to 1.73 Å. At a charge of 0 the defect has the localised hole. 48% of its orbital is on one N, with 41% on another N nearby. The first N's bond to C, of 1.20 Å, hardly changes, and its bond to B, of 1.55 Å, lengthens by 0.93 Å. At another N, the angle between its two bonds closes from 170° to 154°. A bond breaks between one B and one N, which part from 1.55 to 2.49 Å.", "By these energies the crystal can't form from N₂ at 1000 K and 1 bar (−1.03 eV for N), so, of the growths that its competing phases allow, the one that needs the least of that gas is taken, whether or not it is the best. These energies put the crystal 82 meV per atom above its competing phases of other formulas, so it is taken as level with them, which narrows the chemical potentials' range or fixes them.", "At a charge of 0 the defect can capture an electron from the conduction-band bottom, which frees 3.86 eV. The atoms then move, by 4.5 amu^½ Å in mass-weighted distance, and give 1.45 eV to phonons, so the emission peaks at 2.41 eV. Of that relaxation, 0.28 eV is the correction for the cell's size, mostly for the ions' polarisation beyond it. The motion and its forces are only those within the cell. By the forces that set off that motion, the phonons' mean energy is 78 meV. That makes the band 0.79 eV wide at half its height in the cold, and 0.83 eV at 300 K. The two states' parabolas cross 1.0 eV up, which is the classical barrier to capture without light. Any error in HSE06's gap passes into these energies. Stiff modes rule the phonons' mean energy, and far softer ones the atoms' motion, so that Huang–Rhys factor can't be trusted. The electron is taken from its band's edge, though by this method it first traps itself in this crystal, by 1.38 eV, which would lower the zero-phonon line by as much. In our tests of an earlier version of this method in GaN, emission peaks were 0.15 to 0.9 eV too low, or 4 to 26% of its gap.", "By this method a hole also traps itself in the perfect crystal, by 0.30 eV, so no more than the rest of its depth binds it to the defect.", "With the Fermi level less than 1.65 eV below the conduction-band bottom its energy is below zero, so it would form until it had pushed the Fermi level back. No growth is in equilibrium with so unstable a crystal. ", "HSE06 often makes so wide a gap too narrow, by a few tenths of an eV or, in the widest, by over 2 eV, so levels may lie further from one edge or both than is given, and one just inside the true gap may be missed. The edges' error also passes into the formation energies of charged states, and of those with a shallow or localised carrier.", "The chemical potentials rest on energies at 0 K in r²SCAN, by our DFT code, of the elements, the host and any competing phases, each relaxed within its symmetry and searched for lower magnetic states in small cells. Those phases were picked from lists of known and predicted crystals by earlier calculations and learned potentials' estimates, so one may have been missed. Unmeasured cells that seem to be only the host with a little of the guest weren't counted.", "The formation energy depends only on the difference between the two chemical potentials, and other pairs may give the same."], "on HSE06": ["Our DFT code then relaxed the perfect cell and six of the defect's structures in HSE06, on the same lattice. The perfect cell's atoms moved by up to 0.01 Å, which gained 0.07 eV, and the defect's structures were given the same moves beforehand. The valence-band top and the gap of 5.78 eV are HSE06's by our DFT code for the crystal's own cell, whose atoms were relaxed likewise, but on a k-mesh and with its symmetry kept. That widened the gap by 0.01 eV.", "At each structure's end our DFT code searched for a lower electronic state, with the net spin free. The atoms were held in that search, so it can miss a state that is lower only once they have moved. For the states that count it found none more than 0.03 eV lower.", "At a charge of +1 the defect was also relaxed from this hybrid's state at a charge of 0, with a further hole put on another N nearby, which gave no clearly lower state with that hole trapped.", "With r²SCAN, VASP also relaxed the states that are stable or nearly so in a larger supercell, of 168 atoms whose images lie 13.9 Å apart, and corrected them likewise. That changed their energies by −0.01 eV at 0 and +0.01 eV at −1. HSE06 wasn't run in that cell, and its energies at those charges are given the same changes. Any other charge takes the change of the nearest one that was repeated without a trapped carrier. Where its own hole is spread and not trapped, that state takes the change of the one without it.", "As the Fermi level rises through the gap, the defect's charge goes from 0 to −1. (0/−1) lies 1.11 eV above the valence-band top and 4.68 eV below the conduction-band bottom. No positive state was found to be stable in the gap.", "Counting from the valence-band top, the study from r²SCAN's energies, in HSE06's gap of 5.77 eV on r²SCAN's structure, has (0/−1) at 1.92 eV. That study's energy at a charge of 0 isn't plain r²SCAN's, whose self-interaction tends to spread a carrier. The trapped hole's energy is taken from its orbital, as calculated in the same structure without that carrier.", "At a charge of −1, it has 4 N at 1.56 to 1.60 Å, where Si had 4 N at 1.69 to 1.73 Å. At a charge of 0, with one unpaired electron and 87% of the atoms' spin on two N, it has 3 N at 1.48 Å, where Si had 4 N at 1.69 to 1.73 Å (of which 1 N is now 2.48 Å away), and lies 0.7 Å off the site.", "The defect's own relaxation in HSE06 gained 0.13 eV at +1, 0.01 eV at 0 and 0.02 eV at −1. With self-interaction taken out, the study in r²SCAN traps a hole 1.92 eV from the valence-band top, at a charge of 0. Methods can differ by half an eV or more on such a carrier, even on one structure.", "At a charge of 0 the defect can capture an electron from the conduction-band bottom, which frees 4.68 eV. The atoms then move, by 4.5 amu^½ Å in mass-weighted distance, and give 1.43 eV to phonons, so the emission peaks at 3.24 eV. Of that relaxation, 0.22 eV is the correction for the cell's size, mostly for the ions' polarisation beyond it. The motion and its forces are only those within the cell. By the forces that set off that motion, the phonons' mean energy is 81 meV. That makes the band 0.80 eV wide at half its height in the cold, and 0.84 eV at 300 K. The two states' parabolas cross 1.8 eV up, which is the classical barrier to capture without light. Any error in HSE06's gap passes into these energies. Stiff modes rule the phonons' mean energy, and far softer ones the atoms' motion, so that Huang–Rhys factor can't be trusted. This hybrid's light, as it's calculated here, wasn't checked against measurement.", "HSE06 often makes so wide a gap too narrow, by a few tenths of an eV or, in the widest, by over 2 eV, so levels may lie further from one edge or both than is given, and one just inside the true gap may be missed.", "The search can miss holes that are trapped on separate anions, and the hybrid was given a further start for them only where its notes say so, on one choice of atoms. So a state with several holes may lie lower than any here, by some tenths of an eV or more, which would move or add levels on the valence band's side."], "on DD-RSH-CAM": ["Our DFT code then relaxed the perfect cell and five of the defect's structures in DD-RSH-CAM, on the same lattice. The perfect cell's atoms moved by up to 0.05 Å, which gained 0.36 eV, and the defect's structures were given the same moves beforehand. The valence-band top and the gap of 7.46 eV are DD-RSH-CAM's by our DFT code for the crystal's own cell, whose atoms were relaxed likewise, but on a k-mesh and with its symmetry kept. That widened the gap by 0.04 eV. DD-RSH-CAM's share of exact exchange falls from 100% at short range to 30% at long range, which is the inverse of the crystal's electronic permittivity, and is half way between at 0.4 Å.", "At each structure's end our DFT code searched for a lower electronic state, with the net spin free. The atoms were held in that search, so it can miss a state that is lower only once they have moved. For the states that count it found none more than 0.03 eV lower.", "With r²SCAN, VASP also relaxed the states that are stable or nearly so in a larger supercell, of 168 atoms whose images lie 13.9 Å apart, and corrected them likewise. That changed their energies by −0.01 eV at 0 and +0.01 eV at −1. DD-RSH-CAM wasn't run in that cell, and its energies at those charges are given the same changes. Any other charge takes the change of the nearest one that was repeated without a trapped carrier. Where its own hole is spread and not trapped, that state takes the change of the one without it.", "As the Fermi level rises through the gap, the defect's charge goes from +1 to 0, then −1. (+1/0) lies 0.55 eV above the valence-band top and 6.91 eV below the conduction-band bottom. (0/−1) lies 2.42 eV above the valence-band top and 5.04 eV below the conduction-band bottom.", "Counting from the valence-band top, the study from r²SCAN's energies, in HSE06's gap of 5.8 eV, has (0/−1) at 1.92 eV. That puts (0/−1) 3.86 eV below HSE06's conduction-band bottom. That study's energy at a charge of 0 isn't plain r²SCAN's, whose self-interaction tends to spread a carrier. The trapped hole's energy is taken from its orbital, as calculated in the same structure without that carrier.", "At a charge of −1, it has 4 N at 1.57 to 1.61 Å, where Si had 4 N at 1.69 to 1.73 Å. At a charge of 0, with one unpaired electron and 88% of the atoms' spin on two N, it has 3 N at 1.48 Å, where Si had 4 N at 1.69 to 1.73 Å (of which 1 N is now 2.57 Å away), and lies 0.7 Å off the site. At a charge of +1, with two unpaired electrons and 74% of the atoms' spin on two N, it has 4 N at 1.50 to 1.66 Å, where Si had 4 N at 1.69 to 1.73 Å.", "The defect's own relaxation in DD-RSH-CAM gained 0.60 eV at +1, 0.06 eV at 0 and 0.03 eV at −1. With self-interaction taken out, the study in r²SCAN traps a hole 1.92 eV from the valence-band top, at a charge of 0. Methods can differ by half an eV or more on such a carrier, even on one structure.", "At a charge of 0 the defect can capture an electron from the conduction-band bottom, which frees 5.04 eV. The atoms then move, by 4.8 amu^½ Å in mass-weighted distance, and give 1.26 eV to phonons, so the emission peaks at 3.78 eV. Of that relaxation, 0.22 eV is the correction for the cell's size, mostly for the ions' polarisation beyond it. The motion and its forces are only those within the cell. By the forces that set off that motion, the phonons' mean energy is 96 meV. That makes the band 0.82 eV wide at half its height in the cold, and 0.84 eV at 300 K. The two states' parabolas cross 2.8 eV up, which is the classical barrier to capture without light. Any error in DD-RSH-CAM's gap passes into these energies. Stiff modes rule the phonons' mean energy, and far softer ones the atoms' motion, so that Huang–Rhys factor can't be trusted. This hybrid's light, as it's calculated here, wasn't checked against measurement.", "No starting structure put a second hole into the first one's distortion, so a state with two may lie lower than any here, which would deepen its level or add one.", "The search can miss holes that are trapped on separate anions, and the hybrid was given a further start for them only where its notes say so, on one choice of atoms. So a state with several holes may lie lower than any here, by some tenths of an eV or more, which would move or add levels on the valence band's side."]}, "run_times": ["HSE06 single point, with a search for lower states, in our DFT code, 2 runs (84 atoms): 83 to 262 s each on 8 vCPUs (AMD EPYC).", "HSE06 relaxation, with a search for lower states, in our DFT code, 7 runs (84 atoms): 236 to 1,987 s each on 8 vCPUs (AMD EPYC).", "HSE06 band edges of the host in our DFT code (14 atoms): 15 s on 16 vCPUs (AMD EPYC).", "HSE06 relaxation of the host's own cell in our DFT code (14 atoms): 46 s on 8 vCPUs (Intel Xeon).", "HSE06 band edges of the host in our DFT code (14 atoms): 40 s on 8 vCPUs (AMD EPYC).", "DD-RSH-CAM single point, with a search for lower states, in our DFT code, 2 runs (84 atoms): 145 to 283 s each on 8 vCPUs (AMD EPYC).", "DD-RSH-CAM relaxation, with a search for lower states, in our DFT code, 6 runs (84 atoms): 443 to 6,586 s each on 8 vCPUs (AMD EPYC, Intel Xeon).", "DD-RSH-CAM band edges of the host in our DFT code (14 atoms): 22 s on 16 vCPUs (AMD EPYC).", "DD-RSH-CAM relaxation of the host's own cell in our DFT code (14 atoms): 86 s on 8 vCPUs (AMD EPYC).", "DD-RSH-CAM band edges of the host in our DFT code (14 atoms): 120 s on 8 vCPUs (Intel Xeon).", "HSE06 single point of a reference in our DFT code, 2 runs (2 to 12 atoms): 13 to 19 s each on 8 vCPUs (AMD EPYC).", "r²SCAN single point, with a search for lower states, in our DFT code, 3 runs (84 atoms): 35 to 55 s each on 8 vCPUs (AMD EPYC).", "r²SCAN single point of a reference in our DFT code, 2 runs (2 to 12 atoms): 3 s each on 8 vCPUs (AMD EPYC)."]}